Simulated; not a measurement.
{"formula": "C20H26O16Zn2", "space_group": "P-1", "property": "relaxed structure and formation energy", "method": {"name": "r²SCAN+rVV10", "program": "dft", "known_error": "On molecular and organic crystals with hydrogen in our tests, none with a Hubbard U, it put 14 formation energies 0.1 eV per atom below their measured enthalpies, and made volumes 5% too small, on average. Its competing phases and elements may have used one too. Put on one zero, their energies agreed within 0.13 meV per atom in nine of ten, but about one magnetic run in fifty ended in another state."}, "notes": ["The hull is built from a list of measured and predicted phases of these elements, in the same method. Most of those were relaxed by a learned potential and then loosely by DFT, which in a few left the potential's cell as it was.", "The formation energy leaves out zero-point energy, which matters with so much hydrogen.", "An organic compound can lie far above the hull and still keep, since its bonds change only over high barriers.", "The groups are judged by their atoms' distances, and leave out bonds to metals.", "A label such as H1 counts that element's sites, in the structure's order.", "The formation energy is relative to hcp Zn, H₂ molecules, graphite and O₂ molecules.", "Our list of phases has no other structure of this formula, so none was compared.", "The gap in r²SCAN+rVV10 is typically 20 to 30% too narrow, by our tests."], "values": {"formation_energy_eV_per_atom": -0.654, "energy_above_hull_meV_per_atom": 138, "cohesive_energy_eV_per_atom": 4.78, "band_gap_eV": 2.91, "gap_is_direct": false, "least_direct_gap_eV": 2.94, "density_g_per_cm3": 1.92, "volume_Å3_per_atom": 8.83, "magnetic_order": "none", "covalent_groups_of_non_metals_per_formula_unit": {"C20H14O10": 1, "H2O": 6}, "dimensions_of_bonding": 2, "is_polar": false, "nearest_neighbours_Å": {"H–O": 0.97, "H–C": 1.08, "C–O": 1.25, "C–C": 1.39, "Zn–O": 1.95}, "neighbours": {"Zn": "6 O (5 at 1.95 to 2.27 and 1 at 2.66 Å) [1 more O at 3.14 Å]", "H1, H3, H4, H6, H9, H10 and H13": "1 C at 1.08 to 1.09 Å", "H2, H5, H7, H8, H11 and H12": "1 O at 0.97 to 0.98 Å, facing 1 O at 1.76 to 1.98 Å (O–H···O 146 to 169°)", "C1 and C2": "2 O at 1.25 to 1.28 Å (123 to 124° apart) and 1 C at 1.49 Å", "C3, C6 and C7": "1 H at 1.08 Å and 2 C at 1.39 to 1.40 Å (C–C–C 119 to 120°)", "C4 and C5": "3 C at 1.39 to 1.49 Å", "C8": "1 O at 1.36 Å and 2 C at 1.39 Å", "C9": "2 H at 1.09 Å (109° apart), 1 O at 1.45 Å and 1 C at 1.51 Å (O–C–C 108°)", "C10": "2 H at 1.09 Å (107° apart) and 2 C at 1.51 and 1.53 Å (C–C–C 110°)", "O1, O2 and O3": "1 C at 1.26 to 1.28 Å and 1 Zn at 1.95 to 1.97 Å (C–O–Zn 107 to 139°)", "O4 and O6": "2 H at 0.98 Å (104 to 106° apart) and 1 Zn at 2.10 to 2.27 Å", "O5": "1 C at 1.25 Å and 1 Zn at 2.66 Å (C–O–Zn 75°)", "O7": "2 C at 1.36 and 1.45 Å (118° apart)", "O8": "2 H at 0.97 and 0.98 Å (102° apart)"}, "shortest_distances_of_other_pairs_Å": {"Zn–C": 2.64, "Zn–Zn": 3.99}, "lowest_mixture_of_other_formulas": [{"formula": "H2O", "space_group": "R-3", "share_of_atoms": 0.551, "formation_energy_eV_per_atom": -1.067, "structure_is_from": "the Materials Project"}, {"formula": "C", "share_of_atoms": 0.305}, {"formula": "Zn7(CO3)2(OH)10", "space_group": "C2/c", "share_of_atoms": 0.137, "formation_energy_eV_per_atom": -1.403, "structure_is_from": "the Materials Project"}, {"formula": "ZnO", "space_group": "P6_3mc", "share_of_atoms": 0.008, "formation_energy_eV_per_atom": -1.665, "structure_is_from": "the Materials Project"}], "energy_above_that_mixture_meV_per_atom": 138}, "structure": {"cell": {"a": 7.463, "b": 8.517, "c": 9.755, "alpha": 68.81, "beta": 77.68, "gamma": 85.86}, "sites": [["Zn", "2i", 0.0336, 0.1458, 0.1134], ["H", "2i", 0.1035, 0.1258, 0.5595], ["H", "2i", 0.1724, 0.5813, 0.9759], ["H", "2i", 0.2554, 0.5138, 0.6967], ["H", "2i", 0.2828, 0.6057, 0.2282], ["H", "2i", 0.3162, 0.8908, 0.0787], ["H", "2i", 0.2473, 0.8074, 0.5998], ["H", "2i", 0.2969, 0.7385, 0.899], ["H", "2i", 0.2783, 0.887, 0.2434], ["H", "2i", 0.3724, 0.0609, 0.3874], ["H", "2i", 0.4144, 0.0375, 0.6422], ["H", "2i", 0.4362, 0.3056, 0.0259], ["H", "2i", 0.4383, 0.1138, 0.0851], ["H", "2i", 0.466, 0.7094, 0.5866], ["C", "2i", 0.1485, 0.1933, 0.802], ["C", "2i", 0.1599, 0.3063, 0.2595], ["C", "2i", 0.153, 0.2523, 0.5312], ["C", "2i", 0.1825, 0.3083, 0.6419], ["C", "2i", 0.1878, 0.3617, 0.382], ["C", "2i", 0.2413, 0.473, 0.6065], ["C", "2i", 0.2525, 0.5238, 0.3449], ["C", "2i", 0.2772, 0.5801, 0.4571], ["C", "2i", 0.3756, 0.8007, 0.5233], ["C", "2i", 0.4684, 0.9704, 0.4439], ["O", "2i", 0.0816, 0.164, 0.2984], ["O", "2i", 0.1283, 0.2613, 0.8999], ["O", "2i", 0.146, 0.0364, 0.8315], ["O", "2i", 0.1881, 0.6874, 0.8901], ["O", "2i", 0.2151, 0.3968, 0.1248], ["O", "2i", 0.2669, 0.9579, 0.141], ["O", "2i", 0.3362, 0.7421, 0.411], ["O", "2i", 0.479, 0.7884, 0.9644]], "relaxed_in": "r²SCAN+rVV10", "before_relaxation": {"source": "a measured one from the Crystallography Open Database", "space_group": "P-1", "cell": {"a": 7.692, "b": 8.511, "c": 9.827, "alpha": 68.56, "beta": 79.47, "gamma": 86.62}, "sites": [["Zn", "2i", 0.0293, 0.1513, 0.1158], ["H", "2i", 0.1034, 0.1379, 0.5635], ["H", "2i", 0.1883, 0.5849, 0.9881], ["H", "2i", 0.2583, 0.5098, 0.6854], ["H", "2i", 0.2724, 0.5909, 0.2491], ["H", "2i", 0.2715, 0.8904, 0.0908], ["H", "2i", 0.2745, 0.804, 0.5941], ["H", "2i", 0.3097, 0.7079, 0.8764], ["H", "2i", 0.3137, 0.901, 0.2226], ["H", "2i", 0.3817, 0.0512, 0.3937], ["H", "2i", 0.4308, 0.0359, 0.632], ["H", "2i", 0.4452, 0.3175, 0.0253], ["H", "2i", 0.453, 0.1213, 0.0568], ["H", "2i", 0.4646, 0.7171, 0.5797], ["C", "2i", 0.1448, 0.191, 0.8078], ["C", "2i", 0.1465, 0.2997, 0.2695], ["C", "2i", 0.1476, 0.2489, 0.5374], ["C", "2i", 0.1802, 0.3062, 0.6467], ["C", "2i", 0.1812, 0.358, 0.3882], ["C", "2i", 0.2405, 0.4706, 0.61], ["C", "2i", 0.2464, 0.5191, 0.3505], ["C", "2i", 0.2741, 0.5769, 0.4608], ["C", "2i", 0.3817, 0.7973, 0.5234], ["C", "2i", 0.4679, 0.9698, 0.4443], ["O", "2i", 0.064, 0.1608, 0.3086], ["O", "2i", 0.1215, 0.2616, 0.9016], ["O", "2i", 0.1441, 0.0341, 0.8386], ["O", "2i", 0.1854, 0.6824, 0.8997], ["O", "2i", 0.2021, 0.3855, 0.1347], ["O", "2i", 0.2562, 0.9687, 0.1418], ["O", "2i", 0.3349, 0.7399, 0.4132], ["O", "2i", 0.4794, 0.7764, 0.9749]]}}, "measured": ["Measured at 100 K: a = 7.692 Å, b = 8.511 Å, c = 9.827 Å, α = 68.56°, β = 79.47° and γ = 86.62° (Hawxwell et al., Chemical communications (Cambridge, England), 2007; COD 7101839). The relaxed volume is 4.1% smaller. In the measured cell, the relaxed fractional coordinates put every atom but H within 0.15 Å of its measured place, and every H within 0.40 Å. A measured place of H is often rough, above all where it was found with X-rays, which hardly see H and put it too near the atom that it is bonded to."], "notes_on_the_results": {"notes": ["DFT reaches this structure both by itself and after a learned potential has taken the relaxation's first steps. No distortion of lower symmetry was looked for, except any that an order of spins or orbitals brings, so the crystal may be unstable against one.", "The strongest bonds, judged by their lengths, form layers and separate H₂O groups, and the shortest contact between those is H–O at 1.76 Å. Between atoms other than H it is O–O at 2.72 Å.", "No moments survive from a start with parallel spins.", "The band gap is indirect, from the zone-boundary point k = (0.5, 0, 0.5) to the zone-boundary point k = (0.5, 0.5, 0.5). The least direct gap lies at a point near k = (0.54, 0.24, 0.42). Here k is in the reciprocal axes of the conventional cell."]}, "run_times": {"relaxation_and_ground_state": ["The learned potential PET-MAD, first guess at the structure, which DFT may not use (64 atoms): 32 s on 4 vCPUs (Intel Xeon).", "r²SCAN+rVV10 single point, 2 runs (64 atoms, 18 k-points, spin-polarised): 17 s each on 16 vCPUs (AMD EPYC).", "r²SCAN+rVV10 relaxation, 4 runs (64 atoms): from 18 s (12 k-points, 7 steps) to 51 s (18 k-points, 14 steps) on 16 vCPUs (AMD EPYC), summing to 2.3 min.", "r²SCAN+rVV10 single point with band energies, 2 runs (64 atoms, 18 k-points): 25 s (bands at 69 k-points) and 32 s (bands at 94 k-points) on 16 vCPUs (AMD EPYC).", "Together these used 64 vCPU-minutes."]}}